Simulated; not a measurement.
{"formula": "MgPd2Ga2", "space_group": "P4/mbm", "property": "optical response and colour of a metal", "method": {"name": "r²SCAN", "program": "dft", "known_error": "In our tests on 21 metals, its reflectance near 633 nm missed the measured one by 4 percentage points in the median, but by 19 to 28 in copper, TiN and AuAl₂, and in an earlier test by 38 in VN."}, "notes": ["The spectrum is that of independent particles, without local fields or spin–orbit coupling. The free electrons' damping isn't calculated, but taken as 0.1 eV. The transitions between bands are smeared by 0.1 eV, and their lifetimes, which would smooth peaks and dips, are left out.", "A reflectance is a flat surface's at normal incidence, and the colour is that of its mirror reflection in daylight. They and ε are means over polarisations. The film is free-standing and has that mean ε, and the sunlight is AM1.5G. The sphere is far smaller than the wavelength, and a value for a range is a mean over photon energy. The dip is the lowest clear local minimum from 390 to 750 nm, and its place is only rough.", "The lowest plasmon is taken as the first energy at which ε₁ rises through zero with an ε₂ under 2, or under 5 if that zero is sharp. The strongest peak of energy loss can lie far higher. Over 8 eV ε₁ often grazes zero, so the plasmon can be many eV wide, and another zero could have counted. Its energy hasn't been tested against measurement."], "caution": "The crystal's structure or ground state is in some doubt; see the notes after the results.", "values": {"unscreened_plasma_energy_of_free_electrons_eV": 5.14, "polarisation_of_plasmon_and_onset": "none, as they are those of the mean ε", "lowest_plasmon_eV": 13.78, "interband_onset_eV": null, "reflectance_percent": {"450 nm": 53, "550 nm": 61, "633 nm": 62, "650 nm": 62}, "permittivity_at_633_nm": {"ε1": -7.0, "ε2": 18}, "dip_in_reflectance": {"wavelength_nm": 400, "reflectance_percent": 44}, "interband_ε2": {"0.5 eV": 29, "0.75 eV": 35, "1 eV": 44, "1.25 eV": 33, "1.5 eV": 24, "2 eV": 17, "3 eV": 8.8, "5 eV": 7.8}, "plasmonic_quality_−ε1/ε2_at_633_nm": 0.38, "colour_CIELAB": {"L*": 82, "a*": -2, "b*": 7, "C*": 7}, "sunlight_absorbed_by_an_opaque_piece_percent": 37, "daylight_through_a_10_nm_film_percent": 26, "width_of_hyperbolic_range_eV": 0.0, "absorption_of_a_small_sphere_in_water_um2_per_um3": {"400 to 700 nm": 19, "700 to 1350 nm": 5.3}, "mean_interband_ε2_from_800_to_2500_nm": 35}, "structure": {"cell": {"a": 7.227, "c": 2.998}, "sites": [["Mg", "2a", 0, 0, 0], ["Pd", "4h", 0.1707, 0.6707, 0.5], ["Ga", "4g", 0.3715, 0.8715, 0]], "relaxed_in": "r²SCAN", "starting_structure": "a calculated one from the Alexandria database"}, "ground_state": {"method": "r²SCAN", "program": "dft", "energy_above_hull_meV_per_atom": 45, "magnetic_order": "none"}, "notes_on_the_results": {"notes": ["The free electrons' plasma energy is 5.14 eV (5.1 across c and 5.2 along c). The mean ε₁ first rises through zero at 4.41 eV, but with an ε₂ of 5.7 that is too damped to count as a plasmon. The lowest zero that is sharp, or has little loss, is the plasmon at 13.78 eV.", "Up to 8 eV, the mean ε₂ of the transitions between bands has local peaks of 44 at 1.0 eV and 7.9 at 5.7 eV. It is already over 1 at 0.3 eV, the lowest energy that is looked at, so no onset is given. A clear window, in which it stays under 1 just above the plasmon, is looked for only where the plasmon lies under 5 eV.", "At 633 nm, by axis, ε is −14 + 19i across c and 7.4 + 18i along c. Depending on the polarisation, it reflects 70% across c and 47% along c, a contrast of 23 points.", "Between 0.5 and 5 eV, a small sphere of it in water absorbs with its most prominent peak at 4.32 eV, where its cross-section for each volume is 67 μm² per μm³ and ε is −1.6 + 5.1i for the polarisation that absorbs most. The sphere's plasmon needs ε₁ near −3.5 and a small ε₂.", "From 3.03 eV to 4.55 eV, ε₁ is negative for one polarisation and positive for another, and that is the widest of several such stretches. But to count as hyperbolic it has to be larger in size than ε₂ in both, and no such range is 0.05 eV wide. Within that stretch it comes nearest at 4.08 eV, where ε is −2.0 + 6.2i across c and 2.3 + 7.9i along c.", "The remaining notes are on the crystal's structure and ground state.", "Another structure of this formula, one from Alexandria in space group C2/c, lies 16 meV per atom below the crystal."]}, "run_times": {"this_property": ["r²SCAN single point with independent-particle optics (10 atoms, 400 k-points, 200-point k-mesh for the optics, 142 bands, k·p interpolation between the k-points): 73 s on 4 vCPUs (Intel Xeon)."]}}